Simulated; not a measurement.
{"formula": "Tl2ErInI6", "space_group": "R3", "property": "refractive index and optical absorption", "method": {"name": "r²SCAN+rVV10 by independent particles, moved to HSE06's gap, without excitons, local fields, phonons or spin–orbit coupling", "program": "our DFT code", "known_error": "We have no test with 4f electrons held in the core, and in our tests on 54 other crystals with direct gaps over 1.2 eV, it missed the refractive index measured below the gap by 3% on average."}, "notes": ["If p, d or f levels of Tl and I form a band edge, spin–orbit coupling mixes them, which can brighten a weak or forbidden transition, though not one that parity forbids. The 4f electrons of Er are held in the core, so every transition from or to them is missing, and the real crystal can absorb light below these onsets.", "The onsets share the error of HSE06's gap. In our tests on six semiconductors with 4f electrons in the core, HSE06's gap was narrower than the measured one, mostly an edge of absorption, by 0.35 eV on average and by up to 0.6.", "In our tests on five halides of Tl or Pb, HSE06's gap with the coupling was 0.4 to 1.0 eV narrower than the measured one.", "Coordinates of k are in the reciprocal axes of the conventional cell.", "The remaining notes are on the crystal's structure and ground state.", "Er is calculated as trivalent, with its 4f electrons held in the core, so their moment and levels are left out. Its PAW file is pslibrary's, regenerated with an added f projector that was set by agreement with VASP.", "The gap in r²SCAN+rVV10 is usually too narrow, but the 4f levels that are left out, above all Pr's and Tb's, can really lie inside a wide gap, and make the real one narrower still.", "With spin–orbit coupling a gap in r²SCAN+rVV10 is usually too narrow, so it needn't be nearer the real one than the gap without.", "The ground state's values with spin–orbit coupling are our DFT code's without it, plus the changes that VASP finds in r²SCAN, since our DFT code can't add it with our PAW files that hold 4f electrons in the core."], "caution": "Some of these results are doubtful; see the notes after them.", "structure": {"cell": {"a": 8.572, "c": 20.699}, "sites": [["Tl", "3a", 0, 0, 0], ["Tl", "3a", 0, 0, 0.4784], ["Er", "3a", 0, 0, 0.6909], ["In", "3a", 0, 0, 0.2011], ["I", "9b", 0.0233, 0.404, 0.4378], ["I", "9b", 0.0613, 0.6828, 0.2702]], "relaxed_in": "r²SCAN+rVV10", "starting_structure": "a calculated one from the Alexandria database"}, "values": {"refractive_index_at_long_wavelengths": 2.22, "electronic_permittivity": 4.91, "refractive_index_at_589_nm": 2.36, "refractive_index_at_589_nm_by_polarisation": {"across c": 2.39, "along c": 2.3}, "birefringence_at_long_wavelengths": 0.076, "birefringence_at_589_nm": 0.094, "abbe_number": 11, "onset_of_direct_absorption_at_1_per_μm_eV": 3.3, "onset_above_band_gap_eV": 0.14, "onset_of_direct_absorption_at_10_per_μm_eV": 3.42, "direct_absorption_at_589_nm_per_μm": 0, "efficiency_of_an_ideal_solar_cell_0.5_μm_thick_by_direct_absorption_percent": 2.2}, "ground_state": {"method": "r²SCAN+rVV10", "program": "our DFT code", "energy_above_hull_meV_per_atom": 50, "magnetic_order_without_4f_moments": "none"}, "notes_on_the_results": {"notes": ["Every transition is moved up by 0.47 eV, which makes the least direct gap 3.27 eV, as in HSE06. The band gap in HSE06 is 3.16 eV, and without phonons nothing is absorbed between the two.", "The transition across r²SCAN+rVV10's least direct gap, at the zone-boundary point k = (0, 0, 1.5), is weak: its Kane energy 2|p|²/m is 0.09 eV, as a mean over polarisations (0.00 across c and 0.26 along c). The first transition at that point whose mean Kane energy is 1 eV or more lies 0.12 eV higher.", "The polarisations' onsets lie close together: their spread, from where one reaches 1 per μm to where all do, is 0.03 eV.", "Up to 10 eV, the mean ε₂, smoothed by 0.1 eV, has peaks of 3.3 at 3.6 eV, 9.1 at 5.0 eV and 3.7 at 8.7 eV.", "Sunlight (AM1.5G) offers 1.2 mA/cm² above the band gap of 3.16 eV, of which a film 500 nm thick on a mirror, with no reflection at its front, absorbs 0.8 by direct transitions. With only the radiative loss of a perfect absorber with that gap, a film's efficiency would be 2.2%.", "Spin–orbit coupling, which is left out, narrows the least direct gap by an estimated 0.16 eV, and may move the onsets by as much.", "The remaining notes are on the crystal's structure and ground state.", "The ground state's band edges weren't searched for again with spin–orbit coupling, so its gap with that may be too wide."]}, "run_times": {"this_property": ["Our DFT code, HSE06 single point with band energies (10 atoms, 3×3×3 k-mesh, bands at 6 k-points): 3.1 min on 16 vCPUs (Intel Xeon).", "Our DFT code, r²SCAN+rVV10 single point with independent-particle optics (10 atoms, 50 k-points, 154 bands, k·p interpolation between the k-points): 3.0 min on 4 vCPUs (Intel Xeon).", "Our DFT code, r²SCAN+rVV10 single point with independent-particle optics (10 atoms, 50 k-points, 1 k-point for the optics, 33 empty bands): 1.8 min on 4 vCPUs (Intel Xeon).", "Together these used 68 vCPU-minutes."]}}